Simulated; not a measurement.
{"formula": "MgZn4O5", "space_group": "P3m1", "property": "point defect", "of": {"defect": "interstitial Mg"}, "method": {"name": "HSE06 supercell at one k-point, with the atoms held where r²SCAN left them after a search in PBEsol, and corrected for its size", "program": "VASP 6.6.1, with our DFT code for the band gap and the permittivities, and pydefect 0.10.1 for the correction"}, "notes": ["Charges from +2 to 0 were calculated, in a supercell of 180 atoms whose images lie 9.7 Å apart. There, at one mean-value k-point, away from Γ, VASP relaxed eight defect structures with PBEsol, and then, with r²SCAN, the best at each charge that the defect held. A relaxation stops, often at its first step in the second functional, once it is predicted to gain under 4 meV more in the first or 8 meV in the second, and that gain is counted. One that runs out of steps may have up to 50 meV left. The size correction (after Kumagai and Oba) uses a static permittivity of 8.1 to 8.7 by axis.", "Only its likeliest places were calculated, so a lower one may have been missed. Only the nearest neighbours are listed, so longer bonds may be left out.", "The remaining notes are on the crystal's structure and ground state.", "The gap of an oxide of Zn, Cd, In or tetravalent Sn in r²SCAN is often half the real one."], "caution": "Some of these results are doubtful; see the notes after them.", "structure": {"cell": {"a": 3.245, "c": 25.895}, "sites": [["Mg", "1a", 0, 0, 0], ["Mg", "1a", 0, 0, 0.1993], ["Zn", "1a", 0, 0, 0.3981], ["Zn", "1a", 0, 0, 0.5985], ["Zn", "1a", 0, 0, 0.799], ["Zn", "1b", "1/3", "2/3", 0.0984], ["Zn", "1b", "1/3", "2/3", 0.2978], ["Zn", "1b", "1/3", "2/3", 0.4983], ["Zn", "1b", "1/3", "2/3", 0.6988], ["Zn", "1b", "1/3", "2/3", 0.8992], ["O", "1a", 0, 0, 0.1229], ["O", "1a", 0, 0, 0.3215], ["O", "1a", 0, 0, 0.522], ["O", "1a", 0, 0, 0.7224], ["O", "1a", 0, 0, 0.9235], ["O", "1b", "1/3", "2/3", 0.0221], ["O", "1b", "1/3", "2/3", 0.2214], ["O", "1b", "1/3", "2/3", 0.4218], ["O", "1b", "1/3", "2/3", 0.6222], ["O", "1b", "1/3", "2/3", 0.8227]], "relaxed_in": "r²SCAN", "starting_structure": "a calculated one from the Materials Project"}, "values": {"host_band_gap_eV": 2.73, "stable_charges": [2, 1, 0], "further_charges_may_be_stable": true, "transition_levels": [{"charges": "+2/+1", "above_valence_band_eV": 2.5, "below_conduction_band_eV": 0.22, "kind": "shallow donor"}, {"charges": "+1/0", "above_valence_band_eV": 2.67, "below_conduction_band_eV": 0.05, "kind": "shallow donor"}]}, "ground_state": {"method": "r²SCAN", "program": "our DFT code", "energy_above_hull_meV_per_atom": 22, "magnetic_order": "none"}, "notes_on_the_results": {"notes": ["VASP then ran HSE06 on two of the defect's structures and on the perfect cell, with the atoms held. Those are the states that were stable in r²SCAN or might become so, and the hybrid hasn't tested any other charge. The valence-band top is the perfect cell's highest level, moved by r²SCAN's step from its k-point to the true top, and the gap of 2.7 eV is HSE06's by our DFT code.", "As the Fermi level rises through the gap, the defect's charge goes from +2 to +1, then 0. (+2/+1) is shallow: no deeper state of its electron was found, and a hydrogen-like model with a calculated band mass of 0.27 free-electron masses binds it by roughly 0.22 eV. (+1/0) is shallow: no deeper state of its electron was found, and a hydrogen-like model with a calculated band mass of 0.27 free-electron masses binds it by roughly 0.054 eV. No negative state was found to be stable in the gap.", "Counting from the valence-band top, the study from r²SCAN's energies, in the same gap, has (+2/+1) shallow, about 0.22 eV from the conduction-band bottom by a hydrogen-like model; (+1/0) shallow, about 0.054 eV from the conduction-band bottom by a hydrogen-like model.", "At a charge of +2, it has 5 O at 1.94 to 2.18 Å, and one Zn atom has moved 0.9 Å away from it.", "No run was made at a negative charge, since the search stops where PBEsol shows no level of the defect's own for more electrons, so such a state isn't ruled out.", "A shallow level's depth isn't the hybrid's own, since the model takes its mass and permittivity from the study in r²SCAN. HSE06 often makes so wide a gap too narrow, by a few tenths of an eV or, in the widest, by over 2 eV, so levels may lie further from one edge or both than is given, and one just inside the true gap may be missed."], "on_the_method": {"known_error": "This sort of defect wasn't checked systematically, but donors' levels deeper than 0.1 eV were 0.3 eV from measured ones on average, and anion vacancies' 0.5 eV."}}, "run_times": {"this_property": ["Our DFT code, r²SCAN single point (20 atoms, 49 k-points): 9 s on 4 vCPUs (AMD EPYC).", "Our DFT code, HSE06 single point (20 atoms, 144 k-points): 2.2 min on 16 vCPUs (AMD EPYC).", "Our DFT code, r²SCAN single point with band energies (20 atoms, 144 k-points, bands at 4 k-points): 19 s on 4 vCPUs (AMD EPYC).", "Our DFT code, r²SCAN DFPT Γ-point phonons, permittivity and Born charges with their ground state (20 atoms, 144 k-points, further k-points of its own for the field's response): 92 s on 16 vCPUs (AMD EPYC).", "pydefect, finite-size charge corrections, 10 runs: 2 to 4 s each on 4 vCPUs, summing to 29 s.", "Its runs, timed or not, include those on the perfect crystal, and the semilocal search for the defect's structures."]}}